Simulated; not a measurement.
{"formula": "Y4Rh2Ag", "space_group": "R-3m", "property": "electric field gradients and quadrupole couplings", "method": {"name": "r²SCAN", "program": "dft", "known_error": "In our tests on 74 crystals, 83 quadrupole couplings of various elements lay typically 10% from the measured ones, and within 25% four times in five, though small ones can be far off."}, "notes": ["The gradients are for atoms at rest. Vzz is the tensor's principal value of largest size. A site's number counts its element's sites in the structure's order."], "caution": "Some of these results are doubtful; see the notes after them.", "values": {"sites": {"Y1": {"Vzz_1e21_V_per_m2": -5.29, "asymmetry": 0.0}, "Y2": {"Vzz_1e21_V_per_m2": 4.69, "asymmetry": 0.0}, "Rh": {"Vzz_1e21_V_per_m2": 0.46, "asymmetry": 0.0}, "Ag": {"Vzz_1e21_V_per_m2": -0.24, "asymmetry": 0.0, "Vzz_axis": "along c (towards a neighbouring Y)"}}}, "structure": {"cell": {"a": 4.904, "c": 23.726}, "sites": [["Y", "6c", 0, 0, 0.1286], ["Y", "6c", 0, 0, 0.3792], ["Rh", "6c", 0, 0, 0.2512], ["Ag", "3a", 0, 0, 0]], "relaxed_in": "r²SCAN", "starting_structure": "a calculated one from the Alexandria database"}, "ground_state": {"method": "r²SCAN", "program": "dft", "energy_above_hull_meV_per_atom": 52, "magnetic_order": "none"}, "notes_on_the_results": {"notes": ["At Ag, a coarser mesh of k-points changes the gradient by 7%.", "By Löwdin's projections, Ag's d orbitals hold 9.72 electrons, and dxy + dx²−y² − (dxz + dyz)/2 − dz² is 0.00, with z along the axis of Vzz. These counts move charge from anions to cations, so they compare only between sites with like neighbours, and to about 0.03 electron. A positive imbalance makes Vzz more positive, but uneven p orbitals, which aren't counted, often outweigh it.", "At Y1, Y2 and Rh, a coarser mesh of k-points may change the gradient by up to a quarter, or by 0.04 × 10²¹ V/m² where it is small."]}, "run_times": {"this_property": ["r²SCAN single point with electric field gradients (7 atoms, 2,704 k-points): 16 s on 16 vCPUs (AMD EPYC).", "r²SCAN single point with electric field gradients (7 atoms, 1,323 k-points): 23 s on 4 vCPUs (AMD EPYC).", "r²SCAN single point (7 atoms, 500 k-points): 14 s on 4 vCPUs (AMD EPYC).", "Together these used 6.7 vCPU-minutes."]}}